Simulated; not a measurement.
{"formula": "Ti3W", "space_group": "Fm-3m", "property": "surface energy and work function", "of": {"face": "(1 0 0)", "terminations": ["2 Ti, with TiW at 1.60 Å beneath it as cut", "TiW, with 2 Ti at 1.61 Å beneath it as cut"]}, "method": {"name": "r²SCAN on a slab", "program": "dft", "known_error": "In our r²SCAN tests on four faces of Fe and Ni, work functions were 0.25 to 1.0 eV too low, and Fe's mean surface energy matched measurement; other magnets' are untested."}, "notes": ["Those differ slightly, which adds to the error of any difference between the runs, and can by itself fail a check.", "The slab was started in the crystal's magnetic order, and no other was tried at the face.", "The surface stress is rough: in our test on one face of a metal, it went from 0.8 to 1.9 N/m with the mesh and the thickness.", "The moments are sizes, for each element's outermost atoms, however deep those lie. Each is within a sphere whose radius is about 0.4 of its atom's shortest bond, so a change in that bond at the face changes the value by that alone.", "The cut breaks 29.1 Ti–Ti (2.78 to 3.21 Å) and 29.1 Ti–W (2.78 to 3.21 Å) bonds per nm², for the two new faces together.", "The slab's two sides differ, so its energy and stress are their means, and any pair of numbers is in the order of the terminations.", "The slab is bare and stoichiometric. A learned potential (PET-OMat) chose its cut and starting positions, from which r²SCAN relaxed it, with its middle held. A reconstruction may have been missed, and no other thickness was tried.", "The values leave out spin–orbit coupling.", "The remaining notes are on the crystal's structure and ground state.", "r²SCAN can give a metal moments that are too large, or that the real one lacks, and can choose the wrong order."], "structure": {"cell": {"a": 6.418}, "sites": [["Ti", "4a", 0, 0, 0], ["Ti", "8c", 0.25, 0.25, 0.25], ["W", "4b", 0.5, 0.5, 0.5]], "relaxed_in": "r²SCAN", "starting_structure": "an ordered model of a disordered alloy, made by putting other elements into a structure from the Materials Project or the Crystallography Open Database and relaxing it with the learned potential PET-OMat", "slab": {"atoms": 16, "thickness_A": 12.8, "surface_cell": {"a": 4.54, "b": 4.54, "gamma": 90.0}}}, "values": {"mean_surface_energy_J_per_m2": 2.11, "work_function_eV": [3.33, 3.61], "mean_tensile_surface_stress_averaged_over_directions_N_per_m": 2.1, "outer_atoms_move_out_from_slab_middle_A": [{"Ti": -0.12}, {"Ti": -0.04, "W": -0.3}], "moment_within_spheres_of_topmost_atoms_μB": [{"Ti": 0.36, "W": 0.3}, {"Ti": 1.11, "W": 0.83}], "their_moment_within_spheres_in_the_crystal_μB": [{"Ti": 0.5, "W": 0.42}, {"Ti": 0.98, "W": 0.42}]}, "ground_state": {"method": "r²SCAN", "program": "dft", "energy_above_hull_meV_per_atom": 81, "magnetic_order": "ferromagnetic"}, "notes_on_the_results": {"notes": ["The remaining notes are on the crystal's structure and ground state.", "Another structure of this formula, one from Alexandria in space group P2_1/m, lies 12 meV per atom below the crystal."]}, "run_times": {"this_property": ["The learned potential PET-OMat, first guess at the structure, which DFT may not use (4 atoms): 8 s on 4 vCPUs (Intel Xeon).", "The learned potential PET-OMat, screening and relaxations of candidate slabs, 3 runs (at most 96 atoms): from 25 s (1 face) to 71 s (8 faces) on 16 vCPUs (AMD EPYC), summing to 2.1 min.", "r²SCAN relaxation in a fixed cell, 4 runs (spin-polarised, cell with vacuum): from 26 s (16 atoms, 64 k-points, 5 steps) to 63 s (24 atoms, 40 k-points, 6 steps) on 16 vCPUs (AMD EPYC), summing to 2.6 min.", "r²SCAN single point, 4 runs (spin-polarised): from 27 s (12 atoms, 144 k-points, cell with vacuum) to 50 s (20 atoms, 108 k-points, cell with vacuum) on 16 vCPUs (AMD EPYC), summing to 2.6 min.", "r²SCAN single point, 3 runs (4 atoms, spin-polarised): from 43 s (3,024 k-points) to 78 s (3,132 k-points) on 4 vCPUs (AMD EPYC), summing to 2.8 min.", "r²SCAN single point (24 atoms, 84 k-points, spin-polarised, cell with vacuum): 2.2 min on 16 vCPUs (AMD EPYC).", "Together these used 2.7 vCPU-hours.", "These runs were for 4 cuts of its faces together."]}}